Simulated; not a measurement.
{"formula": "Na3B6O10Cl", "space_group": "P2_12_12_1", "property": "elastic stiffness", "method": {"name": "r²SCAN, from the stresses under strains of about 1% with the atoms relaxed, at 0 K", "program": "dft", "known_error": "In our tests of r²SCAN on semiconductors and insulators without moments, the bulk modulus was typically 6% from the measured one (167 crystals), and the shear modulus 4%, mostly too high (57)."}, "notes": ["The constants are the independent ones, in Voigt's notation, with x along a and y in the plane of a and b.", "The first three moduli are a polycrystal's, as Hill's means of Reuss's and Voigt's bounds, and they give the sound speeds and the Debye temperature. The hydrostatic bulk modulus is a single crystal's, in the limit of zero pressure. The minimum conductivity is Cahill's estimate of what vibrations alone would carry in the same solid fully disordered, at high temperature, and isn't the crystal's.", "An elastically stable crystal can still have unstable vibrations.", "The remaining notes are on the crystal's structure and ground state.", "The gap in r²SCAN is typically 20 to 30% too narrow, by our tests."], "values": {"bulk_modulus_GPa": 42.8, "shear_modulus_GPa": 30.7, "young_modulus_GPa": 74.4, "poisson_ratio": 0.21, "elastically_stable": true, "elastic_constants_GPa": {"C11": 45.8, "C12": 43.4, "C13": 9.1, "C22": 115, "C23": 12.5, "C33": 140, "C44": 26.8, "C55": 31.6, "C66": 37.4}, "density_g_per_cm3": 2.32, "hydrostatic_bulk_modulus_GPa": 37.7, "bulk_modulus_bounds_GPa": [37.7, 47.8], "shear_modulus_bounds_GPa": [26.6, 34.9], "universal_anisotropy_index": 1.8, "bulk_over_shear_modulus": 1.39, "young_moduli_along_x_y_z_GPa": [29.3, 73.6, 138], "linear_compressibilities_along_x_y_z_per_TPa": [20.3, 0.41, 5.79], "longitudinal_sound_speed_km_per_s": 6.01, "transverse_sound_speed_km_per_s": 3.64, "mean_sound_speed_km_per_s": 4.02, "debye_temperature_K": 526, "minimum_lattice_thermal_conductivity_W_per_m_K": 1.4}, "structure": {"cell": {"a": 7.454, "b": 9.893, "c": 12.788}, "sites": [["Na", "4a", 0.028, 0.2388, 0.2535], ["Na", "4a", 0.0556, 0.2081, 0.7577], ["Na", "4a", 0.0907, 0.9919, 0.0638], ["B", "4a", 0.0137, 0.7281, 0.9744], ["B", "4a", 0.0271, 0.265, 0.9794], ["B", "4a", 0.1203, 0.4973, 0.9325], ["B", "4a", 0.2407, 0.6306, 0.5893], ["B", "4a", 0.2538, 0.3684, 0.5907], ["B", "4a", 0.2555, 0.5, 0.7568], ["O", "4a", -0.0032, 0.1138, 0.5845], ["O", "4a", 0.0201, 0.3735, 0.9145], ["O", "4a", 0.0648, 0.6497, 0.5435], ["O", "4a", 0.0749, 0.3432, 0.5522], ["O", "4a", 0.1205, 0.7374, 0.0617], ["O", "4a", 0.1356, 0.2598, 0.066], ["O", "4a", 0.1843, 0.4991, 0.0449], ["O", "4a", 0.23, 0.6186, 0.7033], ["O", "4a", 0.2242, 0.4961, 0.363], ["O", "4a", 0.2425, 0.6213, 0.2052], ["Cl", "4a", 0.1745, 0.9793, 0.2766]], "relaxed_in": "r²SCAN", "starting_structure": "a measured one from the Crystallography Open Database"}, "ground_state": {"method": "r²SCAN", "program": "dft", "energy_above_hull_meV_per_atom": 0, "magnetic_order": "none"}, "run_times": {"this_property": ["r²SCAN relaxation in a fixed cell for the elastic constants, 7 runs (80 atoms, 24 k-points): from 32 s (1 step) to 3.6 min (6 steps) on 16 vCPUs (Intel Xeon), summing to 15 min."]}}